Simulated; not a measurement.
{"formula": "VMoO5", "space_group": "P4/nmm", "property": "relaxed structure and ground state", "method": {"name": "B3LYP", "program": "dft", "in_general": "The crystal is relaxed with density functional theory in a plane-wave PAW code, using B3LYP, a hybrid functional that was fitted to molecules, with a fifth of exact exchange, with spin. DFT starts from a learned potential's guess (PET-MAD or PET-OMat) where that lies near the starting structure, and from the starting structure too where the guess goes far. A few collinear magnetic orders are tried wherever a moment survives, and the relaxation keeps the starting symmetry unless such an order lowers it. All this is at 0 K, for perfectly ordered crystals, without zero-point energy, spin–orbit coupling, a Hubbard U or long-range dispersion forces. Here r²SCAN relaxes each crystal first and searches its magnetic orders. B3LYP then relaxes it again on a coarser k-mesh, and its energy is corrected to the usual mesh by the change that r²SCAN shows between the two. In HSE06, where we tested it, that leaves an error of about 2 meV per atom in an insulator, and up to 20 in a metal. Where both functionals give a crystal no moments and a gap of over 0.15 eV, and r²SCAN shows that the coarser mesh displaces its structure, that is corrected in the same way."}, "values": {"volume_Å3_per_atom": 15.41, "density_g_per_cm3": 3.49, "band_gap_eV": 3.5, "least_direct_gap_eV": 3.5, "magnetic_order": "antiferromagnetic", "net_spin_moment_μB_per_formula_unit": 0.0, "largest_atomic_spin_moment_μB": 0.65}, "structure": {"origin_choice": 2, "cell": {"a": 6.68, "c": 4.836}, "sites": [["V", "2c", 0.25, 0.25, 0.3205], ["Mo", "2a", 0.75, 0.25, 0], ["O", "2c", 0.25, 0.25, 0.6464], ["O", "8i", 0.25, 0.5348, 0.2104]], "relaxed_in": "B3LYP", "starting_structure": "a measured one from the Crystallography Open Database", "before_relaxation": {"space_group": "P4/n", "origin_choice": 2, "cell": {"a": 6.608, "c": 4.265}, "sites": [["V", "2c", 0.25, 0.25, 0.3395], ["Mo", "2a", 0.25, 0.75, 0], ["O", "2c", 0.25, 0.25, 0.7327], ["O", "8g", 0.0377, 0.7034, 0.7597]]}}, "measured": ["The calculation began from the structure of COD 1535988 (Acta Chemica Scandinavica 20, 722, 1966)."], "notes_on_the_results": {"notes": ["Relaxed VMoO₅: space group P4/nmm, 14 atoms in the primitive cell, 15.41 Å³ per atom, 3.49 g/cm³", "The crystal began in space group P4/n with 14 atoms in the primitive cell, and ended within 0.03 Å of this higher symmetry.", "Neighbours: V has 5 O (1 at 1.58 and 4 at 1.98 Å) [VO₅ square pyramid]. Mo has 4 O at 1.76 Å [MoO₄ tetrahedron]. O1 has 1 V at 1.58 Å. O2 has 1 Mo at 1.76 Å and 1 V at 1.98 Å (Mo–O–V 160°). The shortest V–Mo distance is 3.68 Å.", "The strongest bonds, judged by their lengths, form layers, and the shortest contact between those is V–O at 3.26 Å.", "DFT ends in this structure both from the starting structure and from a learned potential's guess. Those two relaxations were in r²SCAN, from whose result B3LYP went on.", "Formation energy: −2.428 eV per atom, from bcc V (space group Im-3m), bcc Mo (space group Im-3m) and O₂ molecules.", "Magnetism: undecided, since B3LYP can't rank its best parallel and opposed orders. The results here are for the one that is antiferromagnetic, with no net moment. Spins are opposed in all of the V–V pairs at 4.84 Å and in none at 5.03 Å. The spins form (001) layers 1.7 to 3.1 Å apart, two up and two down. The moments within atomic spheres, whose radii are about 0.4 of each atom's shortest bond and so grow with it, are V ±0.65, O1 ±0.09 μB. r²SCAN searched the magnetic orders from nine collinear starts, and its best with opposed spins was then relaxed in B3LYP, as were parallel spins. In B3LYP it lies 17.7 meV per V below them, give or take 28 on these k-meshes, which is too little to rank them. The order that can't be ranked against this one has a net moment. So that difference isn't given as the energy between orders. In r²SCAN itself, the best order with opposed spins lies 28 meV per V below parallel spins.", "r²SCAN had relaxed the crystal to 13.45 Å³ per atom.", "Band gap (B3LYP): 3.50 eV, direct. That is in the zone of the magnetic cell, which is twice as large as the crystal's primitive cell and folds its bands. On this structure r²SCAN's gap is 1.52 eV, and direct."]}, "run_times": {"this_calculation": ["r²SCAN single point, 12 runs: from 6 s (14 atoms, 48 k-points, spin-polarised) to 24 s (28 atoms, 36 k-points, spin-polarised, light settings) on 4 vCPUs, summing to 3.1 min.", "r²SCAN single point, 6 runs (spin-polarised): from 9 s to 15 s (both of those: 28 atoms, 32 k-points, light settings) on 16 vCPUs, summing to 67 s.", "r²SCAN relaxation, 7 runs: from 7 s (14 atoms, 192 k-points, 2 steps) to 27 s (14 atoms, 128 k-points, 12 steps) on 16 vCPUs (AMD EPYC), summing to 1.7 min.", "B3LYP single point, 2 runs (spin-polarised): 45 s (14 atoms, 32 k-points) and 85 s (28 atoms, 16 k-points) on 16 vCPUs (AMD EPYC).", "PBEsol+U single point, 4 runs (spin-polarised): from 4 s (14 atoms, 16 k-points) to 21 s (28 atoms, 8 k-points) on 4 vCPUs, summing to 43 s.", "PBEsol+U search for the lowest filling of the orbitals, 2 runs (spin-polarised, light settings): 4 s (28 atoms, 8 k-points) and 7 s (14 atoms, 16 k-points) on 4 vCPUs (AMD EPYC).", "B3LYP single point, 2 runs (spin-polarised): 50 s (14 atoms, 32 k-points) and 2.0 min (28 atoms, 16 k-points) on 16 vCPUs (AMD EPYC).", "B3LYP relaxation, 4 runs (spin-polarised): from 33 s (14 atoms, 36 k-points, 2 steps) to 9.8 min (28 atoms, 16 k-points, 9 steps) on 16 vCPUs, summing to 14 min.", "r²SCAN single point with band energies, 2 runs (28 atoms, 96 k-points, spin-polarised): 12 s (bands at 13 k-points) and 16 s (bands at 37 k-points) on 16 vCPUs (AMD EPYC).", "B3LYP single point with band energies (28 atoms, 3×3×3 k-mesh, bands at 2 k-points, spin-polarised): 87 s on 16 vCPUs (AMD EPYC).", "Together these used 6.5 vCPU-hours."]}}